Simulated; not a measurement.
{"formula": "Fe2O(PO4)", "space_group": "C2/c", "property": "orbital make-up of the electronic states", "method": {"name": "r²SCAN+U (U = 2.5 eV on Fe), with Löwdin's projections of the states", "program": "our DFT code", "known_error": "In our tests on eleven compounds of Cr to Ni, VASP's U, which acts on other orbitals than our DFT code's, gave the d states 1 to 9 points more of the valence edge, in one made the lowest empty state another band's, and moved the d states' centre up by up to 0.4 eV and the anion's p down by up to 0.6 in the five where those were compared, while another choice of orbitals often changes a share by 10 to 60% of itself."}, "notes": ["Our DFT code projects the states on free atoms' orbitals, made orthogonal by Löwdin's method, and our own script averages over energy, so counts and shares are approximate.", "A shell's centre is the mean energy of the middle 80% of its filled states, over all its element's atoms, and its marks are the means around their 10% and 90% points. Its count includes its share of the bonds, so a formally empty shell has one too.", "What a shell has below the lowest energy that is counted, as in the 2s bands of N, O and F, is left out, so its count can be short.", "Energies are from the valence-band top, and states are counted down to −12 eV. A shell may have gaps between its marks, so its centre is a mean and needn't be a level. Weight in a distant band can pull a mark far out, and the centre too.", "The U lowers the filled states of the shell that it acts on and raises the empty ones, so these figures depend on its size.", "The shares of the highest filled and the lowest empty state are means over any states that are degenerate with them. Those within 0.3 eV can differ, since a flatter band nearby can outweigh that state.", "The rest of the states lies in shells that aren't named, such as most elements' outer s, or in no orbital, as between the atoms. Most metals' empty p shells aren't projected on, so their neighbours' counts and shares take in part of that weight.", "The remaining notes are on the crystal's structure and ground state.", "In our tests on oxides, the gap in r²SCAN with a U missed measured ones by 0.5 eV on average, and was about as often too wide as too narrow.", "r²SCAN+U can choose the wrong magnetic order, or give one to a crystal that really has none."], "caution": "The crystal's structure or ground state is in some doubt; see the notes after the results.", "structure": {"cell": {"a": 7.598, "b": 7.594, "c": 7.279, "beta": 121.05}, "sites": [["Fe", "4a", 0, 0, 0], ["Fe", "4c", 0.25, 0.25, 0], ["P", "4e", 0, 0.3753, 0.25], ["O", "4e", 0, 0.8872, 0.25], ["O", "8f", 0.0379, 0.2571, 0.1031], ["O", "8f", 0.1878, 0.4951, 0.3738]], "relaxed_in": "r²SCAN+U (U = 2.5 eV on Fe)", "starting_structure": "a measured one from the Crystallography Open Database"}, "values": {"filled_shells": {"Fe 3d": {"electrons_per_atom": 5.9, "centre_eV": -5.58, "lower_mark_eV": -8.2, "upper_mark_eV": -1.7}, "P 3p": {"electrons_per_atom": 1.0, "centre_eV": -7.46, "lower_mark_eV": -9.1, "upper_mark_eV": -4.5}, "O 2p": {"electrons_per_atom": 5.2, "centre_eV": -4.93, "lower_mark_eV": -8.8, "upper_mark_eV": -2.4}}, "shares_within_0.3_eV_of_the_valence_band_top_percent": {"Fe 3d": 84, "O 2p": 14, "the rest": 2}, "shares_within_0.3_eV_of_the_conduction_band_bottom_percent": {"Fe 3d": 89, "O 2p": 9, "the rest": 1}, "shares_of_the_highest_filled_state_percent": {"Fe 3d": 84, "O 2p": 15, "the rest": 1}, "shares_of_the_lowest_empty_state_percent": {"Fe 3d": 89, "O 2p": 8, "the rest": 2}}, "ground_state": {"method": "r²SCAN+U", "program": "our DFT code", "energy_above_hull_meV_per_atom": 2, "magnetic_order": "antiferromagnetic"}, "notes_on_the_results": {"notes": ["The remaining notes are on the crystal's structure and ground state.", "The electrons with a U may settle in several states, and this is the lowest that a search found in this cell."]}, "run_times": {"this_property": ["Our DFT code, r²SCAN+U single point with density of states (16 atoms, 180 k-points, 1,089-point k-mesh for the density of states, spin-polarised): 3.0 min on 16 vCPUs (AMD EPYC)."]}}